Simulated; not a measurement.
{"material": "amorphous SiO₂/largely crystalline HfO₂ with an oxide layer of 75% Ta and 25% Dy", "family": "dipole layers between amorphous silica and largely crystalline hafnia", "design": {"dopant": "Dy", "codopant": "Ta", "share": 75}, "added_cations_1e14_per_cm2": {"Dy": 1.81, "Ta": 5.44}, "method": "Learned potentials made this structure. NEP89 quenched the two films, and PET-MAD relaxed them, and then, with every mass set to 25 u, melted the middle of the stack at 5000 K, held it at 3200 K for 4.5 ps, cooled it to 1400 K in 9 ps and then to 100 K, and relaxed it. r²SCAN in our DFT code at 500 eV (PAW, Γ point, dipole correction) then relaxed it for up to 12 steps, towards 0.12 eV/Å. Atoms tagged 0 stayed where the potentials put them, and those tagged 2 moved as one body. The undoped stacks' and crystalline oxides' values were calculated beforehand in our DFT code, with the same PAW files. A threshold shift is the vacuum step of a blank, which is the same stack with a layer of HfO₂, less this stack's. The learned potential is poor for open 4f shells, so it melted Y in place of Dy, and only the DFT relaxation tells the two apart. There Dy is trivalent, with its 4f electrons held in the core, so their levels are left out of the gap.", "check_against_measurements": "This method missed its check: for six elements, differences between mean shifts were 0.32 V off, where 0.25 was allowed and predicting no change gives 0.44. That supports a large change's direction, and not its size. The other quantities are unchecked. Measured with Dy alone, in other stacks: about −0.25 V from a 1 nm cap, of which an unknown share reached the interface (Van Elshocht et al., Journal of Vacuum Science and Technology B 27, 209, 2009).", "limits": "There is no silicon channel, gate metal or fixed charge, and the layer was put at the interface by hand. The potentials have no explicit long-range electrostatics. PET-MAD's energies favour large dipoles more than r²SCAN's do, so it probably exaggerates differences between layers. The slab's free faces can set its gap. The melt's height is fixed by an assumed volume for each oxide, which the added thickness mostly repeats.", "note": "This is one small glass. Its step scatters from glass to glass by 0.6 to 1.2 V, depending on the layer, so only the mean of many is a prediction. A state's shares are as our DFT code divides it among the atoms, and another division would give other shares.", "caution": "Some of these results are doubtful; see the notes after them.", "zero_of_the_shifts": "The blank only adds HfO₂ to HfO₂, which should shift nothing, yet its vacuum step lies 0.26 ± 0.05 V from that of the stack with no layer, for an unknown cause. So the zero of these shifts is unsure by about that much, and those from the blank were mostly more negative than the measured ones. This layer's mean shift is negative from the blank and positive from the stack with no layer, so the calculation doesn't show which way it moves a threshold.", "threshold_shift_of_all_cells_V": {"mean": -0.129, "standard_error": 0.079, "cells": 127, "mean_from_the_stack_with_no_layer": 0.136}, "r2SCAN": {"vacuum_step_hafnia_less_silica_eV": -0.214, "slab_gap_eV": 3.524, "highest_filled_state_shares": {"Si": 0.0, "O": 0.96, "Hf": 0.04, "Ta": 0.0, "Dy": 0.0}, "lowest_empty_state_shares": {"Si": 0.01, "O": 0.34, "Hf": 0.2, "Ta": 0.45, "Dy": 0.0}, "threshold_shift_V": -1.402, "largest_force_left_eV_per_angstrom": 0.087, "dopants": {"Dy": {"effective_coordination_number": 4.55, "oxygen_bond_angstrom": 2.196, "share_of_its_oxygens_on_Si": 0.6, "share_of_its_oxygens_on_Hf": 0.5}, "Ta": {"effective_coordination_number": 4.87, "oxygen_bond_angstrom": 1.934, "share_of_its_oxygens_on_Si": 0.07, "share_of_its_oxygens_on_Hf": 0.81}}, "Si_O_Si_bridges": 43, "oxygens_on_one_Si": 10, "O_O_bonds": 0}, "structure_from_the_learned_potentials": {"cell_angstrom": [10.5, 10.5, 30.0], "elements": "Si O Si O O O O O O Si O O O O Si Si O Si O Si O O O O Si O Si Si O O Si O O Si Si Si O O O Si O Si O O O Si Si Si Si O O O O O O O O O O O Si Si O O Si O O Si O O O O Hf O O O O O O O O O O O Hf Hf Hf O Hf O O O O O Hf Hf O O Hf O Hf O O O Hf O O O O Hf Hf O O Hf O O O O Hf Hf O O Hf Hf O O Hf O O Hf O O O Hf Hf O O O Hf O Hf O Hf O O Ta O O Ta O Ta Ta Dy O O O O O O O O O O O O Ta Ta O O Dy", "tags": "11101010110010101110000110000110000010011010110111100110111000100001110011112122211211121222111221212222121122212221211121121112211112211221222211111111111111111111111111", "positions_angstrom": [[6.315, 9.749, 11.133], [0.082, 0.856, 10.532], [2.607, 8.896, 11.713], [9.895, 1.526, 6.388], [6.189, 3.249, 12.357], [2.95, 8.216, 5.666], [4.858, 8.422, 14.766], [3.954, 6.67, 9.091], [0.535, 0.9, 13.268], [0.113, 0.11, 11.991], [7.539, 0.433, 5.62], [5.524, 9.154, 5.591], [2.891, 7.317, 11.99], [8.316, 4.594, 8.031], [8.316, 9.155, 13.214], [4.426, 3.384, 8.914], [3.708, 2.313, 12.624], [7.251, 4.32, 9.175], [1.933, 2.588, 10.682], [0.412, 2.685, 6.931], [1.203, 8.597, 7.577], [1.874, 0.763, 8.555], [1.94, 2.366, 6.515], [7.254, 5.424, 10.473], [7.997, 4.874, 14.336], [10.326, 4.081, 6.366], [7.068, 9.426, 6.061], [8.041, 10.284, 8.661], [0.317, 2.795, 8.56], [5.462, 8.652, 10.287], [2.414, 3.219, 12.129], [9.375, 7.399, 7.611], [2.1, 6.208, 7.16], [9.219, 7.242, 5.994], [4.06, 9.236, 6.32], [2.875, 1.327, 7.365], [2.962, 4.731, 11.759], [3.12, 4.274, 8.585], [8.546, 5.795, 5.669], [7.309, 4.081, 11.562], [9.097, 10.099, 12.183], [1.636, 7.568, 6.387], [8.222, 4.856, 12.678], [5.764, 4.244, 8.56], [7.726, 3.154, 10.266], [5.07, 2.168, 11.784], [8.265, 1.59, 6.496], [4.187, 8.294, 9.344], [2.036, 6.021, 11.528], [4.718, 2.811, 10.359], [7.519, 10.188, 10.15], [0.289, 7.352, 5.461], [3.415, 0.221, 6.322], [0.661, 6.182, 12.435], [2.998, 9.069, 10.147], [9.588, 9.929, 8.325], [7.682, 3.417, 14.835], [5.609, 0.64, 11.635], [1.054, 9.264, 11.875], [7.849, 1.303, 8.075], [10.303, 8.498, 8.375], [2.657, 5.803, 8.635], [1.618, 5.99, 9.917], [7.112, 9.356, 7.693], [8.732, 4.411, 6.488], [4.313, 8.902, 7.872], [8.168, 8.371, 5.46], [1.05, 1.753, 9.608], [3.444, 9.724, 12.846], [10.177, 7.957, 9.887], [4.19, 2.051, 8.011], [7.878, 3.098, 5.995], [2.279, 7.134, 20.248], [3.093, 3.28, 20.138], [1.779, 8.534, 14.799], [4.045, 8.26, 20.323], [0.664, 4.229, 24.539], [7.846, 5.618, 20.923], [4.166, 4.229, 24.54], [0.665, 9.478, 24.54], [9.417, 1.82, 22.53], [8.386, 2.79, 18.798], [3.884, 5.803, 20.903], [7.666, 9.477, 24.539], [6.865, 2.667, 16.559], [6.02, 7.694, 20.402], [2.26, 1.475, 20.287], [4.167, 9.478, 24.54], [8.993, 9.829, 16.455], [5.916, 9.795, 22.72], [5.914, 1.822, 22.53], [9.417, 9.794, 22.719], [7.688, 0.483, 20.85], [4.065, 10.057, 16.59], [0.383, 7.015, 14.56], [2.415, 8.327, 24.11], [4.162, 7.037, 24.477], [7.233, 4.693, 17.225], [9.417, 3.078, 24.112], [0.827, 2.095, 18.913], [4.166, 5.662, 23.009], [7.668, 4.228, 24.54], [7.668, 7.036, 24.48], [4.167, 1.788, 24.487], [9.418, 9.898, 20.377], [2.416, 4.547, 22.721], [4.169, 0.733, 20.9], [5.753, 9.6, 19.311], [9.417, 4.542, 22.717], [5.916, 3.077, 24.113], [9.417, 8.327, 24.111], [5.892, 6.024, 19.275], [0.666, 7.036, 24.484], [4.168, 0.416, 23.014], [2.41, 7.073, 22.526], [2.297, 8.41, 18.623], [0.667, 1.787, 24.486], [8.05, 1.122, 16.682], [3.877, 1.725, 16.843], [9.522, 6.752, 20.428], [2.418, 1.825, 22.532], [5.896, 3.426, 20.01], [7.478, 4.537, 19.253], [2.416, 3.079, 24.114], [0.641, 0.403, 20.92], [8.026, 8.273, 20.362], [8.509, 6.321, 16.71], [5.917, 4.545, 22.722], [5.917, 7.071, 22.528], [5.94, 1.132, 20.046], [5.648, 1.633, 18.097], [9.303, 10.324, 18.491], [9.843, 7.846, 16.115], [7.667, 0.412, 23.012], [0.666, 5.664, 23.01], [10.093, 3.161, 16.564], [4.357, 3.909, 17.707], [7.666, 1.786, 24.482], [0.668, 0.415, 23.013], [9.188, 7.751, 13.263], [7.668, 5.662, 23.01], [9.419, 7.07, 22.528], [5.916, 8.328, 24.11], [2.417, 9.799, 22.723], [2.744, 5.696, 18.579], [2.871, 5.02, 16.763], [0.755, 5.814, 20.844], [7.237, 7.82, 16.8], [3.237, 9.659, 14.761], [6.97, 6.044, 14.896], [4.325, 4.496, 19.552], [9.838, 1.892, 17.828], [0.85, 2.201, 14.912], [2.725, 0.92, 15.128], [4.309, 5.728, 15.763], [0.032, 0.533, 16.365], [4.67, 7.755, 17.458], [9.397, 5.499, 14.961], [3.119, 0.619, 18.607], [9.07, 5.948, 18.596], [0.265, 8.303, 20.278], [1.359, 3.456, 13.269], [1.514, 5.878, 15.757], [2.423, 3.232, 16.349], [8.121, 9.729, 14.671], [3.92, 9.285, 18.457], [5.555, 7.192, 15.919], [6.917, 8.891, 12.385], [5.263, 2.185, 15.577], [9.336, 6.758, 11.318]]}, "structure_after_r2SCAN": {"cell_angstrom": [10.5, 10.5, 30.0], "elements": "Si O Si O O O O O O Si O O O O Si Si O Si O Si O O O O Si O Si Si O O Si O O Si Si Si O O O Si O Si O O O Si Si Si Si O O O O O O O O O O O Si Si O O Si O O Si O O O O Hf O O O O O O O O O O O Hf Hf Hf O Hf O O O O O Hf Hf O O Hf O Hf O O O Hf O O O O Hf Hf O O Hf O O O O Hf Hf O O Hf Hf O O Hf O O Hf O O O Hf Hf O O O Hf O Hf O Hf O O Ta O O Ta O Ta Ta Dy O O O O O O O O O O O O Ta Ta O O Dy", "tags": "11101010110010101110000110000110000010011010110111100110111000100001110011112122211211121222111221212222121122212221211121121112211112211221222211111111111111111111111111", "positions_angstrom": [[6.356, 9.679, 11.116], [0.058, 0.733, 10.464], [2.657, 8.788, 11.692], [9.895, 1.526, 6.388], [6.2, 3.141, 12.318], [2.95, 8.216, 5.666], [4.914, 7.978, 14.64], [3.954, 6.67, 9.091], [0.647, 0.869, 13.088], [0.146, -0.029, 11.918], [7.539, 0.433, 5.62], [5.524, 9.154, 5.591], [2.972, 7.203, 11.897], [8.316, 4.594, 8.031], [8.362, 8.889, 13.148], [4.426, 3.384, 8.914], [3.705, 2.176, 12.593], [7.254, 4.262, 9.162], [1.855, 2.536, 10.718], [0.412, 2.685, 6.931], [1.203, 8.597, 7.577], [1.874, 0.763, 8.555], [1.94, 2.366, 6.515], [7.312, 5.304, 10.499], [8.14, 4.448, 14.24], [10.326, 4.081, 6.366], [7.068, 9.426, 6.061], [8.041, 10.284, 8.661], [0.317, 2.795, 8.56], [5.519, 8.601, 10.232], [2.416, 3.11, 12.163], [9.375, 7.399, 7.611], [2.1, 6.208, 7.16], [9.219, 7.242, 5.994], [4.06, 9.236, 6.32], [2.875, 1.327, 7.365], [3.017, 4.597, 11.734], [3.12, 4.274, 8.585], [8.546, 5.795, 5.669], [7.357, 3.904, 11.518], [9.165, 9.935, 12.235], [1.636, 7.568, 6.387], [8.413, 4.498, 12.592], [5.764, 4.244, 8.56], [7.702, 3.025, 10.175], [5.065, 2.075, 11.751], [8.265, 1.59, 6.496], [4.216, 8.281, 9.336], [2.121, 5.898, 11.506], [4.705, 2.766, 10.344], [7.566, 10.161, 10.159], [0.289, 7.352, 5.461], [3.415, 0.221, 6.322], [0.759, 6.007, 12.415], [3.04, 9.054, 10.139], [9.588, 9.929, 8.325], [7.818, 2.972, 14.695], [5.616, 0.559, 11.588], [1.106, 9.14, 11.844], [7.849, 1.303, 8.075], [10.303, 8.498, 8.375], [2.657, 5.803, 8.635], [1.611, 5.919, 9.917], [7.112, 9.356, 7.693], [8.732, 4.411, 6.488], [4.313, 8.902, 7.872], [8.168, 8.371, 5.46], [1.015, 1.709, 9.609], [3.542, 9.538, 12.827], [10.206, 7.934, 9.876], [4.19, 2.051, 8.011], [7.878, 3.098, 5.995], [2.31, 6.622, 20.141], [3.166, 2.747, 20.023], [1.858, 8.16, 14.695], [4.089, 7.741, 20.206], [0.686, 3.69, 24.424], [7.878, 5.098, 20.816], [4.188, 3.69, 24.424], [0.687, 8.939, 24.425], [9.439, 1.281, 22.415], [8.464, 2.314, 18.771], [3.913, 5.282, 20.801], [7.688, 8.938, 24.424], [6.939, 2.214, 16.395], [6.063, 7.19, 20.306], [2.304, 0.958, 20.192], [4.189, 8.939, 24.425], [9.13, 9.419, 16.382], [5.938, 9.256, 22.605], [5.936, 1.283, 22.415], [9.439, 9.256, 22.604], [7.711, -0.037, 20.732], [4.186, 9.616, 16.507], [0.488, 6.611, 14.534], [2.437, 7.788, 23.996], [4.184, 6.499, 24.362], [7.305, 4.199, 17.11], [9.439, 2.539, 23.997], [0.896, 1.628, 18.829], [4.188, 5.124, 22.894], [7.69, 3.689, 24.425], [7.69, 6.497, 24.365], [4.189, 1.249, 24.372], [9.454, 9.39, 20.273], [2.438, 4.008, 22.606], [4.204, 0.199, 20.778], [5.787, 9.096, 19.214], [9.439, 4.003, 22.602], [5.938, 2.538, 23.998], [9.439, 7.788, 23.996], [5.929, 5.53, 19.173], [0.688, 6.497, 24.369], [4.189, -0.123, 22.899], [2.432, 6.534, 22.411], [2.335, 7.925, 18.535], [0.689, 1.248, 24.371], [8.15, 0.707, 16.609], [3.964, 1.29, 16.781], [9.555, 6.236, 20.33], [2.44, 1.286, 22.417], [5.948, 2.926, 19.92], [7.518, 4.049, 19.143], [2.438, 2.54, 24.0], [0.678, -0.124, 20.803], [8.059, 7.764, 20.256], [8.562, 5.867, 16.622], [5.939, 4.006, 22.607], [5.939, 6.532, 22.413], [5.983, 0.645, 19.944], [5.733, 1.164, 17.99], [9.393, 9.881, 18.396], [9.894, 7.421, 16.048], [7.689, -0.126, 22.898], [0.688, 5.126, 22.895], [10.14, 2.777, 16.531], [4.46, 3.438, 17.602], [7.688, 1.247, 24.367], [0.69, -0.124, 22.898], [9.194, 7.464, 13.106], [7.69, 5.123, 22.896], [9.441, 6.531, 22.413], [5.938, 7.789, 23.995], [2.439, 9.26, 22.608], [2.832, 5.212, 18.484], [3.005, 4.599, 16.659], [0.788, 5.297, 20.72], [7.251, 7.313, 16.739], [3.329, 9.277, 14.725], [7.098, 5.601, 14.788], [4.38, 3.992, 19.461], [9.895, 1.47, 17.763], [0.945, 1.918, 14.889], [2.746, 0.514, 15.123], [4.448, 5.223, 15.612], [0.118, 0.151, 16.245], [4.668, 7.273, 17.312], [9.525, 5.077, 14.883], [3.161, 0.132, 18.485], [9.1, 5.469, 18.494], [0.289, 7.786, 20.159], [1.441, 3.383, 13.365], [1.642, 5.525, 15.709], [2.511, 2.83, 16.274], [8.165, 9.326, 14.653], [3.966, 8.798, 18.374], [5.613, 6.746, 15.795], [6.936, 8.792, 12.34], [5.325, 1.7, 15.454], [9.486, 6.522, 11.204]]}, "notes_on_the_results": {"known_limit": "Where our DFT code holds a lanthanide's 4f shell in the core, it uses pslibrary's PAW files with an added f projector. That projector was set by agreement with VASP, so a repeat in VASP isn't wholly independent. "}, "run_times": ["melt and quench of 2 cells with the learned potential PET-MAD, 64 runs (170 atoms): 2,599 to 6,915 s each on 4 vCPUs (AMD EPYC, Intel Xeon).", "r²SCAN relaxation in our DFT code, 128 runs (170 atoms): 125 to 1,267 s each on 16 vCPUs (AMD EPYC, Intel Xeon).", "HSE06 single point in our DFT code, 4 runs (170 atoms): 543 to 1,200 s each on 16 vCPUs (AMD EPYC, Intel Xeon)."]}